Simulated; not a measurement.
{"formula": "Sc2OSe2", "space_group": "Ibam", "property": "orbital make-up of the electronic states", "method": {"name": "r²SCAN, with Löwdin's projections of the states", "program": "our DFT code", "known_error": "In our tests on 61 crystals, our DFT code and VASP agreed within 0.05 eV on a centre and 1 point on a share nine times in ten, but another choice of orbitals often changes a share by 10 to 60% of itself, and typically moves a centre by 0.1 eV, or by 0.3 for an early metal's d and 0.7 for a metal's p."}, "notes": ["Our DFT code projects the states on free atoms' orbitals, made orthogonal by Löwdin's method, and our own script averages over energy, so counts and shares are approximate.", "A shell's centre is the mean energy of the middle 80% of its filled states, over all its element's atoms, and its marks are the means around their 10% and 90% points. Its count includes its share of the bonds, so a formally empty shell has one too.", "What a shell has below the lowest energy that is counted, as in the 2s bands of N, O and F, is left out, so its count can be short.", "Energies are from the valence-band top, and states are counted down to −12 eV. A shell may have gaps between its marks, so its centre is a mean and needn't be a level. Weight in a distant band can pull a mark far out, and the centre too.", "The shares of the highest filled and the lowest empty state are means over any states that are degenerate with them. Those within 0.3 eV can differ, since a flatter band nearby can outweigh that state.", "The rest of the states lies in shells that aren't named, such as most elements' outer s, or in no orbital, as between the atoms. Most metals' empty p shells aren't projected on, so their neighbours' counts and shares take in part of that weight.", "The d shell of Sc is wide enough to take in part of the neighbours' states, so its weight in the filled states can be too high.", "These states are calculated without spin–orbit coupling, which would split Se 4p."], "caution": "The crystal's structure or ground state is in some doubt; see the notes after the results.", "structure": {"cell": {"a": 6.637, "b": 10.101, "c": 5.421}, "sites": [["Sc", "8j", 0.2045, 0.0918, 0], ["O", "4a", 0, 0, 0.25], ["Se", "8j", 0.1311, 0.3522, 0]], "relaxed_in": "r²SCAN", "starting_structure": "a calculated one from the Alexandria database"}, "values": {"filled_shells": {"Sc 3d": {"electrons_per_atom": 1.4, "centre_eV": -3.5, "lower_mark_eV": -5.6, "upper_mark_eV": -1.2}, "O 2p": {"electrons_per_atom": 4.9, "centre_eV": -4.96, "lower_mark_eV": -5.9, "upper_mark_eV": -3.1}, "Se 4p": {"electrons_per_atom": 4.7, "centre_eV": -2.92, "lower_mark_eV": -4.9, "upper_mark_eV": -1.2}}, "shares_within_0.3_eV_of_the_valence_band_top_percent": {"Se 4p": 82, "Sc 3d": 11, "O 2p": 5, "the rest": 3}, "shares_within_0.3_eV_of_the_conduction_band_bottom_percent": {"Sc 3d": 93, "Se 4p": 2, "the rest": 4}, "shares_of_the_highest_filled_state_percent": {"Se 4p": 89, "O 2p": 5, "Sc 3d": 5, "the rest": 2}, "shares_of_the_lowest_empty_state_percent": {"Sc 3d": 95, "the rest": 5}}, "ground_state": {"method": "r²SCAN", "program": "our DFT code", "energy_above_hull_meV_per_atom": 118, "magnetic_order": "none"}, "notes_on_the_results": {"notes": ["The remaining notes are on the crystal's structure and ground state.", "Another structure of this formula, one from Alexandria in space group C2/m, lies 73 meV per atom below the crystal.", "In r²SCAN, a gap as narrow as this crystal's is often half the real one, or less."]}, "run_times": {"this_property": ["Our DFT code, r²SCAN single point with density of states (10 atoms, 7×7×7 k-mesh, 13×13×13 k-mesh for the density of states): 12 s on 16 vCPUs (AMD EPYC)."]}}